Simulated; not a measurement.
{"formula": "Ba2Ga2As2P", "space_group": "C2/m", "property": "electric field gradients and quadrupole couplings", "method": {"name": "r²SCAN+rVV10", "program": "dft", "known_error": "In our tests on 74 crystals, 83 quadrupole couplings of various elements lay typically 10% from the measured ones, and within 25% four times in five, though small ones can be far off."}, "notes": ["The gradients are for atoms at rest. Vzz is the tensor's principal value of largest size. A coupling is the size of eQVzz/h, for the isotope's tabulated quadrupole moment Q (Stone, IAEA, INDC(NDS)-0833, 2021)."], "caution": "Some of these results are doubtful; see the notes after them.", "structure": {"cell": {"a": 13.03, "b": 4.561, "c": 7.692, "beta": 125.08}, "sites": [["Ba", "4i", 0.4436, 0, 0.6789], ["Ga", "4i", 0.2057, 0, 0.0864], ["As", "4i", 0.1916, 0, 0.7392], ["P", "2a", 0, 0, 0]], "relaxed_in": "r²SCAN+rVV10", "starting_structure": "a calculated one from the Alexandria database"}, "values": {"sites": {"Ba": {"Vzz_1e21_V_per_m2": 9.92, "asymmetry": 0.61, "isotope": "137Ba", "quadrupole_coupling_size_MHz": 56.6, "highest_NQR_line_MHz": 30.0}, "Ga": {"Vzz_1e21_V_per_m2": -2.42, "asymmetry": 0.0, "isotope": "69Ga", "quadrupole_coupling_size_MHz": 9.99, "highest_NQR_line_MHz": 5.0}, "As": {"Vzz_1e21_V_per_m2": 13.2, "asymmetry": 0.82, "Vzz_axis": "along b", "isotope": "75As", "quadrupole_coupling_size_MHz": 99.5, "highest_NQR_line_MHz": 55.0}, "P": {"Vzz_1e21_V_per_m2": 7.86, "asymmetry": 0.19}}}, "ground_state": {"method": "r²SCAN+rVV10", "program": "dft", "energy_above_hull_meV_per_atom": 112, "magnetic_order": "none"}, "notes_on_the_results": {"notes": ["By Löwdin's projections, As's p orbital along the axis of Vzz holds 1.10 electrons, and the two across it 1.31 each on average. These counts move charge from anions to cations, so they compare only between sites with like neighbours, and to about 0.03 electron. In our tests such counts followed large changes of a gradient, but not always those of about 10%.", "At Ba, Ga and P, a coarser mesh of k-points may change the gradient by up to a quarter, or by 0.04 × 10²¹ V/m² where it is small.", "Where the asymmetry is near 1, Vzz's sign and axis say little."]}, "run_times": {"this_property": ["r²SCAN+rVV10 single point with electric field gradients, 2 runs (7 atoms): 23 s (980 k-points) and 49 s (2,268 k-points) on 16 vCPUs.", "r²SCAN+rVV10 single point (7 atoms, 540 k-points): 21 s on 16 vCPUs (Intel Xeon).", "Together these used 25 vCPU-minutes."]}}